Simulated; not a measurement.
{"formula": "Ba2PdAu", "space_group": "P4/mmm", "property": "electric field gradients and quadrupole couplings", "method": {"name": "r²SCAN", "program": "our DFT code", "known_error": "These runs use's own PAW data, which differ from the ground state's."}, "notes": ["The gradients are for atoms at rest. Vzz is the tensor's principal value of largest size. A coupling is the size of eQVzz/h, for the isotope's tabulated quadrupole moment Q (Stone, IAEA, INDC(NDS)-0833, 2021).", "Spin–orbit coupling is left out, which can move the gradients at and beside Au. In our tests it moved some heavy elements' by next to nothing, and Bi's in Bi₂Se₃ by over half."], "caution": "Some of these results are doubtful; see the notes after them.", "values": {"sites": {"Ba": {"Vzz_1e21_V_per_m2": 1.28, "asymmetry": 0.1, "isotope": "137Ba", "quadrupole_coupling_size_MHz": 7.3, "highest_NQR_line_MHz": 3.66}, "Pd": {"Vzz_1e21_V_per_m2": -0.56, "asymmetry": 0.0, "isotope": "105Pd", "quadrupole_coupling_size_MHz": 8.96, "highest_NQR_line_MHz": 2.69}, "Au": {"Vzz_1e21_V_per_m2": -2.71, "asymmetry": 0.0, "Vzz_axis": "along c", "isotope": "197Au", "quadrupole_coupling_size_MHz": 35.8, "highest_NQR_line_MHz": 17.9}}}, "structure": {"cell": {"a": 5.532, "c": 3.954}, "sites": [["Ba", "2e", 0, 0.5, 0.5], ["Pd", "1a", 0, 0, 0], ["Au", "1c", 0.5, 0.5, 0]], "relaxed_in": "r²SCAN", "starting_structure": "a calculated one from the Alexandria database"}, "ground_state": {"method": "r²SCAN", "program": "our DFT code", "energy_above_hull_meV_per_atom": 42, "magnetic_order": "none"}, "notes_on_the_results": {"notes": ["At Au, a coarser mesh of k-points changes the gradient by 9%.", "By Löwdin's projections in our DFT code, Au's d orbitals hold 9.71 electrons, and dxy + dx²−y² − (dxz + dyz)/2 − dz² is 0.00, with z along the axis of Vzz. These counts move charge from anions to cations, so they compare only between sites with like neighbours, and to about 0.03 electron. A positive imbalance makes Vzz more positive, but uneven p orbitals, which aren't counted, often outweigh it.", "The gradient at Pd is what is left of large parts that cancel. In our repeats of gradients over 0.3 × 10²¹ V/m² that passed our other checks, our DFT code's and VASP's sizes differed by over a quarter at 3 of 36 sites of Pd.", "The gradient at Au is less sure than the known error says. Those of linear gold(I) were 11 to 38% too small, and those of square-planar gold(III) up to 1.9 mm/s off, most of all where the measured one is near zero.", "At Ba and Pd, a coarser mesh of k-points may change the gradient by up to a quarter, or by 0.04 × 10²¹ V/m² where it is small.", "The remaining notes are on the crystal's structure and ground state.", "The crystal lies 42 meV per atom above another structure of this formula, one from OQMD in space group P2_1/m."]}, "run_times": {"this_property": ["Our DFT code, r²SCAN single point with electric field gradients (4 atoms, 8,000 k-points): 88 s on 4 vCPUs (Intel Xeon).", "Our DFT code, r²SCAN single point with electric field gradients on a coarser k-mesh as a check (4 atoms, 3,328 k-points): 1.9 min on 4 vCPUs (Intel Xeon).", "Our DFT code, r²SCAN single point (4 atoms, 1,764 k-points): 43 s on 4 vCPUs (Intel Xeon).", "Together these used 16 vCPU-minutes."]}}